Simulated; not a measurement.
{"formula": "Sr4SeS3", "space_group": "C2/m", "property": "self-trapping of a carrier as a small polaron", "of": {"carrier": "hole"}, "method": {"name": "r²SCAN+rVV10 supercell at one k-point, searched from several distortions in PBEsol, with the carrier's self-interaction avoided by taking its energy from an orbital of the distorted, neutral cell and its forces from a run with a twentieth of it, and corrected for the cell's size", "program": "VASP 6.6.1, with our DFT code for the permittivities, and pydefect 0.10.1 for the correction", "known_error": "In 34 cases in oxides and halides, of which only three were free holes, it agreed with measurement on whether a carrier traps itself."}, "notes": ["A starting distortion around a single atom was calculated for S and Se, and for no other element.", "Only a few of the crystal's bonds and sites were distorted, so a trap elsewhere isn't ruled out.", "The remaining notes are on the crystal's structure and ground state.", "The gap in r²SCAN+rVV10 is typically 20 to 30% too narrow, by our tests."], "values": {"trapping_energy_eV": 0.0}, "structure": {"cell": {"a": 14.241, "b": 4.293, "c": 7.44, "beta": 100.04}, "sites": [["Sr", "4i", 0.1255, 0, 0.3804], ["Sr", "4i", 0.3714, 0, 0.129], ["Se", "2a", 0, 0, 0], ["S", "2d", 0, 0.5, 0.5], ["S", "4i", 0.2514, 0, 0.7491]], "relaxed_in": "r²SCAN+rVV10", "starting_structure": "a calculated one from the Materials Project"}, "ground_state": {"method": "r²SCAN+rVV10", "program": "our DFT code", "energy_above_hull_meV_per_atom": 5, "magnetic_order": "none"}, "notes_on_the_results": {"notes": ["The supercell has 48 atoms, and its images lie 11.4 Å apart. In that cell, at one mean-value k-point, away from Γ, VASP relaxed four starting distortions with PBEsol, and then with r²SCAN+rVV10 the lowest that stayed localised and the likeliest that didn't. In r²SCAN+rVV10, at that k-point, the undistorted cell's highest filled orbital is 61% on S and 34% on Se, counting only what lies within spheres about the atoms.", "No self-trapped hole was found. Held on a pair of Se that were 4.29 Å apart, it costs 0.12 eV more than a free hole at the valence-band top, and is on the verge of spreading out. So the trapping energy is given as 0. A large polaron, wider than the cell, isn't ruled out."]}, "run_times": {"this_property": ["Our DFT code, r²SCAN single point, 2 runs (8 atoms): 8 s (48 k-points) and 12 s (200 k-points) on 4 vCPUs (AMD EPYC).", "Our DFT code, r²SCAN single point with band energies, 3 runs (8 atoms, 48 k-points): from 8 s (bands at 15 k-points) to 19 s (bands at 97 k-points) on 4 vCPUs (AMD EPYC), summing to 37 s.", "Our DFT code, r²SCAN DFPT Γ-point phonons, permittivity and Born charges with their ground state (8 atoms, 48 k-points, further k-points of its own for the field's response): 2.2 min on 4 vCPUs (Intel Xeon Platinum 8488C).", "pydefect, finite-size charge corrections, 6 runs: 2 s each on 4 vCPUs (AMD EPYC), summing to 12 s."]}}